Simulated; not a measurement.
{"series": "Permittivity and gap: a (hkl) superlattice of rock-salt MgO and BeO, with 7 and 1 planes of cations in turn, stress-free", "what_changes": "the layers' plane", "about": "These values are gathered from the members' own records, and the series may have further members that aren't given here. A pair of members is compared in the methods that have both. The methods disagree on it if two put it in opposite orders, each by more than any stated margin, and it's otherwise too close to tell if one is within that margin. Signs are counted likewise. A percentage is null where the mean size is within the margin. Agreement between methods doesn't show that they're right.", "quantities": [{"quantity": "1000 over the static permittivity normal to the layers", "methods_and_checks": ["DFT in VASP at 0 K, in small ordered cells, from structures that the learned potential PET-MAD proposed. Each functional has its own relaxations. Of the checks against measurements that bear on such cells, r²SCAN+rVV10 passed 2 and missed none, as the members' records say. None was of a superlattice. Measured films of about Mg₁₃Be₃O₁₆ have a permittivity of 18 (Lee and others), nearly twice MgO's, which this method misses: r²SCAN+rVV10 gives about 9.6, against MgO's 9.5."], "members": [{"member": "(001)", "note": "By formal charges, its ions' shifts give a polarisation in µC/cm² of 13.5 in r²SCAN+rVV10, 13.2 in PBEsol and 13.1 in the LDA. Its own record lists a doubt.", "r²SCAN+rVV10": 92.0, "PBEsol": 76.9, "LDA": 67.9}, {"member": "(110)", "note": "By formal charges, its ions' shifts give a polarisation in µC/cm² of 26.1 in r²SCAN+rVV10, 25.8 in PBEsol and 25.7 in the LDA.", "r²SCAN+rVV10": 112.3, "PBEsol": 105.9, "LDA": 112.5}], "agreement": {"margin": 0.8, "all methods": {"on_each_member's_sign": {"agree": 2, "disagree": 0}, "on_each_pair's_order": {"agree": 1, "disagree": 0}}, "PBEsol against r²SCAN+rVV10": {"on_each_member's_sign": {"agree": 2, "disagree": 0}, "on_each_pair's_order": {"agree": 1, "disagree": 0}, "mean_difference": -10.7, "mean_absolute_difference_as_percent_of_the_mean_size": 10.5, "mean_absolute_difference_in_changes_between_members_as_percent_of_their_mean_size": 42.9}, "LDA against r²SCAN+rVV10": {"on_each_member's_sign": {"agree": 2, "disagree": 0}, "on_each_pair's_order": {"agree": 1, "disagree": 0}, "mean_difference": -11.9, "mean_absolute_difference_as_percent_of_the_mean_size": 11.9, "mean_absolute_difference_in_changes_between_members_as_percent_of_their_mean_size": 119.7}}}, {"quantity": "1000 over the mean static permittivity", "methods_and_checks": ["DFT in VASP at 0 K, in small ordered cells, from structures that the learned potential PET-MAD proposed. Each functional has its own relaxations. Of the checks against measurements that bear on such cells, r²SCAN+rVV10 passed 2 and missed none, as the members' records say. None was of a superlattice. Measured films of about Mg₁₃Be₃O₁₆ have a permittivity of 18 (Lee and others), nearly twice MgO's, which this method misses: r²SCAN+rVV10 gives about 9.6, against MgO's 9.5."], "members": [{"member": "(001)", "note": "By formal charges, its ions' shifts give a polarisation in µC/cm² of 13.5 in r²SCAN+rVV10, 13.2 in PBEsol and 13.1 in the LDA. Its own record lists a doubt.", "r²SCAN+rVV10": 101.6, "PBEsol": 90.2, "LDA": 88.4}, {"member": "(110)", "note": "By formal charges, its ions' shifts give a polarisation in µC/cm² of 26.1 in r²SCAN+rVV10, 25.8 in PBEsol and 25.7 in the LDA.", "r²SCAN+rVV10": 107.3, "PBEsol": 100.7, "LDA": 107.1}], "agreement": {"margin": 0.8, "all methods": {"on_each_member's_sign": {"agree": 2, "disagree": 0}, "on_each_pair's_order": {"agree": 1, "disagree": 0}}, "PBEsol against r²SCAN+rVV10": {"on_each_member's_sign": {"agree": 2, "disagree": 0}, "on_each_pair's_order": {"agree": 1, "disagree": 0}, "mean_difference": -9.0, "mean_absolute_difference_as_percent_of_the_mean_size": 8.6, "mean_absolute_difference_in_changes_between_members_as_percent_of_their_mean_size": 84.2}, "LDA against r²SCAN+rVV10": {"on_each_member's_sign": {"agree": 2, "disagree": 0}, "on_each_pair's_order": {"agree": 1, "disagree": 0}, "mean_difference": -6.7, "mean_absolute_difference_as_percent_of_the_mean_size": 6.4, "mean_absolute_difference_in_changes_between_members_as_percent_of_their_mean_size": 228.1}}}, {"quantity": "the permittivity between fields of ±1 MV/cm normal to the layers", "methods_and_checks": ["DFT in VASP at 0 K, in small ordered cells, from structures that the learned potential PET-MAD proposed. Each functional has its own relaxations. For such cells it has no check against measurements."], "members": [{"member": "(001)", "note": "Its own record lists a doubt.", "r²SCAN+rVV10": 10.9, "PBEsol": 13.0, "LDA": 14.7}, {"member": "(110)", "r²SCAN+rVV10": 8.9, "PBEsol": 9.45, "LDA": 8.9}], "agreement": {"margin": 0.3, "all methods": {"on_each_member's_sign": {"agree": 2, "disagree": 0}, "on_each_pair's_order": {"agree": 1, "disagree": 0}}, "PBEsol against r²SCAN+rVV10": {"on_each_member's_sign": {"agree": 2, "disagree": 0}, "on_each_pair's_order": {"agree": 1, "disagree": 0}, "mean_difference": 1.32, "mean_absolute_difference_as_percent_of_the_mean_size": 13.4, "mean_absolute_difference_in_changes_between_members_as_percent_of_their_mean_size": 77.5}, "LDA against r²SCAN+rVV10": {"on_each_member's_sign": {"agree": 2, "disagree": 0}, "on_each_pair's_order": {"agree": 1, "disagree": 0}, "mean_difference": 1.9, "mean_absolute_difference_as_percent_of_the_mean_size": 19.2, "mean_absolute_difference_in_changes_between_members_as_percent_of_their_mean_size": 190.0}}}, {"quantity": "the gap, in eV", "methods_and_checks": ["DFT in VASP at 0 K, in small ordered cells, from structures that the learned potential PET-MAD proposed. Each functional has its own relaxations, but for the hybrids and any G₀W₀, which are on the r²SCAN+rVV10 structures. Of the checks against measurements that bear on such cells, HSE06 passed 1 and missed none, as the members' records say. None was of a superlattice."], "members": [{"member": "(001)", "note": "Its own record lists a doubt.", "r²SCAN+rVV10": 5.51, "PBEsol": 4.5, "LDA": 4.92, "HSE06": 6.45, "dielectric-dependent hybrid": 7.85}, {"member": "(110)", "r²SCAN+rVV10": 5.67, "PBEsol": 4.61, "LDA": 4.97, "HSE06": 6.62, "dielectric-dependent hybrid": 8.05}], "agreement": {"margin": 0.02, "all methods": {"on_each_member's_sign": {"agree": 2, "disagree": 0}, "on_each_pair's_order": {"agree": 1, "disagree": 0}}, "PBEsol against r²SCAN+rVV10": {"on_each_member's_sign": {"agree": 2, "disagree": 0}, "on_each_pair's_order": {"agree": 1, "disagree": 0}, "mean_difference": -1.03, "mean_absolute_difference_as_percent_of_the_mean_size": 18.5, "mean_absolute_difference_in_changes_between_members_as_percent_of_their_mean_size": 31.2}, "LDA against r²SCAN+rVV10": {"on_each_member's_sign": {"agree": 2, "disagree": 0}, "on_each_pair's_order": {"agree": 1, "disagree": 0}, "mean_difference": -0.645, "mean_absolute_difference_as_percent_of_the_mean_size": 11.5, "mean_absolute_difference_in_changes_between_members_as_percent_of_their_mean_size": 68.8}, "HSE06 against r²SCAN+rVV10": {"on_each_member's_sign": {"agree": 2, "disagree": 0}, "on_each_pair's_order": {"agree": 1, "disagree": 0}, "mean_difference": 0.945, "mean_absolute_difference_as_percent_of_the_mean_size": 16.9, "mean_absolute_difference_in_changes_between_members_as_percent_of_their_mean_size": 6.2}, "dielectric-dependent hybrid against r²SCAN+rVV10": {"on_each_member's_sign": {"agree": 2, "disagree": 0}, "on_each_pair's_order": {"agree": 1, "disagree": 0}, "mean_difference": 2.36, "mean_absolute_difference_as_percent_of_the_mean_size": 42.2, "mean_absolute_difference_in_changes_between_members_as_percent_of_their_mean_size": 25.0}}}]}